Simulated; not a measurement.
{"formula": "Li3La2NpS6", "space_group": "C2/m", "property": "refractive index and optical absorption", "method": {"name": "r²SCAN by independent particles, moved to HSE06's gap, without excitons, local fields, phonons or spin–orbit coupling", "program": "dft", "known_error": "We have no test on magnets, and in our tests on 54 other crystals with direct gaps over 1.2 eV, it missed the refractive index measured below the gap by 3% on average."}, "notes": ["In a magnet one shift for all transitions is crude, and those within an ion's own shell, which colour many such crystals, are missing. With Np, spin–orbit coupling could lower the edge by anything from almost nothing to about 1.2 eV, and no value from this spectrum is corrected for that. If p, d or f levels of Np form a band edge, spin–orbit coupling mixes them, which can brighten a weak or forbidden transition, though not one that parity forbids, and can shrink the spread between polarisations. r²SCAN misplaces the f levels of La and Np, so the transitions from or to them are unreliable.", "Spin–orbit coupling, which is left out, splits a partly filled f shell, and may change the gap and this spectrum markedly.", "The onsets share the error of HSE06's gap. We have no test on such magnets, and in our tests on four magnetic dioxides of actinides HSE06 missed the measured gap by 0.3 eV on average.", "The remaining notes are on the crystal's structure and ground state.", "A partly filled 5f shell has several states in r²SCAN, and a calculation can end in one that is up to 0.1 eV per atom above the lowest, with another gap and another ranking of the magnetic orders.", "The ground state's moments on neptunium are the spins alone, without the orbital moments that spin–orbit coupling brings. The real moments on neptunium, and their order, may be quite different, or they may vanish.", "r²SCAN puts the filled 5f levels of neptunium too high and the empty ones too low, so the real gap may be much wider than r²SCAN's.", "With spin–orbit coupling a gap in r²SCAN is usually too narrow, so it needn't be nearer the real one than the gap without.", "r²SCAN can choose the wrong magnetic order, or give one to a crystal that really has none."], "caution": "Some of these results are doubtful; see the notes after them.", "values": {"refractive_index_at_long_wavelengths": 2.38, "electronic_permittivity": 5.67, "refractive_index_at_589_nm": 2.73, "refractive_index_at_589_nm_by_polarisation": {"perpendicular to the ab plane": 2.37, "at 27° from a": 2.88, "at 27° from b": 2.92}, "birefringence_at_long_wavelengths": 0.217, "birefringence_at_589_nm": 0.552, "abbe_number": null, "onset_of_direct_absorption_at_1_per_μm_eV": 2.09, "onset_above_band_gap_eV": 0.13, "onset_of_direct_absorption_at_10_per_μm_eV": 2.63, "direct_absorption_at_589_nm_per_μm": 1.2, "efficiency_of_an_ideal_solar_cell_0.5_μm_thick_by_direct_absorption_percent": 19.6}, "structure": {"cell": {"a": 7.125, "b": 12.398, "c": 6.616, "beta": 110.62}, "sites": [["Li", "2a", 0, 0, 0], ["Li", "4g", 0, 0.3452, 0], ["La", "4h", 0, 0.1675, 0.5], ["Np", "2d", 0, 0.5, 0.5], ["S", "4i", 0.2565, 0, 0.7547], ["S", "8j", 0.2463, 0.3375, 0.7555]], "relaxed_in": "r²SCAN", "starting_structure": "a calculated one from the Alexandria database"}, "ground_state": {"method": "r²SCAN", "program": "dft", "energy_above_hull_meV_per_atom": 52, "magnetic_order": "antiferromagnetic", "kind_of_order_is_decided_in_this_method": false}, "notes_on_the_results": {"notes": ["Every transition is moved up by 0.85 eV, which makes the least direct gap 2.02 eV, as in HSE06. The band gap in HSE06 is 1.96 eV, and without phonons nothing is absorbed between the two.", "The transition across r²SCAN's least direct gap is weak: its Kane energy 2|p|²/m is 0.07 eV, as a mean over polarisations. The first transition at that point whose mean Kane energy is 1 eV or more lies 2.14 eV higher.", "Some polarisation reaches 1 per μm at 2.06 eV, and at 2.30 eV all of them do, a spread of 0.24 eV. The first polarisation lies at 28° from b and the last nearly perpendicular to the ab plane, 88° apart.", "Up to 9 eV, the mean ε₂, smoothed by 0.1 eV, has peaks of 2.4 at 2.9 eV, 1.2 at 3.6 eV, 6.9 at 5.6 eV and 10 at 7.7 eV.", "Light of 589 nm lies above the direct gap, so the index there is the real part of a complex one, which we haven't tested and which can change fast with the wavelength. The mean index rises by 0.0750 from 656 to 486 nm, for an Abbe number of 23.2, which doesn't count, since the crystal absorbs at or near those wavelengths.", "Sunlight (AM1.5G) offers 15.4 mA/cm² above the band gap of 1.96 eV, of which a film 500 nm thick on a mirror, with no reflection at its front, absorbs 12.8 by direct transitions. With only the radiative loss of a perfect absorber with that gap, a film's efficiency would be 19.6%.", "The remaining notes are on the crystal's structure and ground state.", "The magnetic order is undecided, since the orders that were compared may have ended in different structures or states."]}, "run_times": {"this_property": ["HSE06 single point with band energies, 2 runs (24 atoms, 18 k-points, bands at 7 k-points, spin-polarised): 17 min each on 32 vCPUs (Intel Xeon).", "PBEsol+U single point, 2 runs (24 atoms, 6 k-points, spin-polarised): 46 to 70 s each on 4 vCPUs (Intel Xeon).", "PBEsol+U search for the lowest filling of the orbitals (24 atoms, 6 k-points, spin-polarised, light settings): 2.1 min on 4 vCPUs (Intel Xeon).", "r²SCAN single point with independent-particle optics, with its SCF unconverged, 2 runs (24 atoms, 80 k-points, 174 empty bands, spin-polarised): 4.2 to 27 min each on 16 vCPUs (Intel Xeon).", "r²SCAN single point with independent-particle optics, 2 runs (24 atoms, 80 k-points, spin-polarised): 25 min (1 k-point for the optics, 107 empty bands) and 85 min (174 empty bands, k·p interpolation between the k-points) on 16 vCPUs (Intel Xeon).", "Together these used 57 vCPU-hours."]}}